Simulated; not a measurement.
{"material": "amorphous Al₀.₅Sn₀.₅O₁.₅N₀.₁₇ on 4H-SiC", "family": "amorphous insulators on GaN and silicon carbide", "design": {"channel": "4H-SiC", "host": "Sn", "guest": "Al", "share": 0.5, "nitrogen": 0.1}, "what": "one cell of amorphous Al₀.₅Sn₀.₅O₁.₅N₀.₁₇", "formula": "Al22Sn22N8O65", "method": "Quenched from the melt with the learned potential PET-MAD, which also gave the vibrations, and relaxed with its cell in r²SCAN (our DFT code). The gap with vibrations is from one snapshot, so its difference from the gap at rest is noisy. A gap is at Γ. It passes over one filled level for every 20 anions, and up to as many empty ones that are spread over fewer than ten atoms. The optical permittivity is from r²SCAN in VASP.", "check_against_measurements": {"summary": "Barriers for holes were compared with 18 photoemission values from three groups, mostly of simple oxides on GaN. A change of insulator within one group's values was 0.63 eV off, against 1.03 eV for predicting no change, but among the metal oxides alone it was hardly better than predicting no change. Barriers for electrons failed the same check (1.6 eV off, no better than no change), and oxynitrides, the interface's own dipole and the other properties are unchecked.", "properties": {"barrier for holes": {"bar": "missed, with an error in a change of 0.63 eV, where 0.5 was allowed and predicting no change gives 1.03", "least_change_taken_as_resolved": "0.65 eV"}}, "failed": {"barrier for electrons": "an error in a change of 1.63 eV, against a bar of 0.50 and 1.60 for predicting no change"}}, "caveats": ["By our own rule, a cell is partly crystallised if its cations' strongest Bragg peak is over half a perfect crystal's. Glassy ones have 0.15 to 0.4 of it, and some lie between.", "The hybrid's gaps of these glasses can miss those of real films by about 2 eV either way. Silica's is 9.9 eV against a measured 8.9 (Afanas'ev and Stesmans, 2000), and MgO's barriers on GaN are 2.3 eV for holes and 0.1 for electrons, against a measured 1.2 and 2.8 (Supardan and colleagues, 2019)."], "caution": "Some of these results are doubtful; see the notes after them.", "quench_ps": 14.1, "partly_crystallised": false, "density_g_cm3": 4.804, "optical_permittivity_zz": 3.556, "gap_ev": {"r2scan": 2.134, "hse06": 3.04, "dielectric_dependent_pbe0": 4.054, "dielectric_dependent_pbe0_with_vibrations": 3.95}, "cations": {"Al": {"anions_around": 4.727, "median_bond_angstrom": 1.836}, "Sn": {"anions_around": 5.5, "median_bond_angstrom": 2.068}}, "largest_force_left_ev_angstrom": 0.025, "structure_from_learned_potential": {"lattice_angstrom": [[11.486, 0.0, 0.0], [0.0, 11.486, 0.0], [0.0, 0.0, 11.486]], "sites_fractional": [["O", 0.9422, 0.5007, 0.6492], ["O", 0.3622, 0.4983, 0.267], ["O", 0.8761, 0.0933, 0.9988], ["O", 0.3436, 0.6161, 0.0516], ["Al", 0.0695, 0.7427, 0.8973], ["Al", 0.8281, 0.8523, 0.777], ["Al", 0.3159, 0.7869, 0.7928], ["Sn", 0.912, 0.1445, 0.3596], ["O", 0.7554, 0.4457, 0.7875], ["O", 0.4807, 0.9862, 0.5476], ["O", 0.5548, 0.978, 0.7686], ["Sn", 0.564, 0.1532, 0.7693], ["Sn", 0.396, 0.5131, 0.9131], ["O", 0.0582, 0.2353, 0.4439], ["Al", 0.9424, 0.6593, 0.6489], ["Sn", 0.5155, 0.468, 0.3623], ["Al", 0.555, 0.8865, 0.8982], ["O", 0.7127, 0.1915, 0.1227], ["O", 0.7721, 0.9377, 0.6569], ["Al", 0.6753, 0.2562, 0.5263], ["O", 0.0462, 0.6487, 0.7709], ["Al", 0.979, 0.977, 0.9762], ["O", 0.5908, 0.2964, 0.6614], ["Al", 0.2473, 0.4224, 0.5115], ["O", 0.3773, 0.811, 0.6562], ["O", 0.8121, 0.6999, 0.7341], ["Al", 0.86, 0.3797, 0.695], ["O", 0.1822, 0.9233, 0.5714], ["O", 0.089, 0.0436, 0.3259], ["O", 0.058, 0.2621, 0.9944], ["O", 0.9387, 0.046, 0.5238], ["O", 0.4811, 0.0867, 0.2253], ["O", 0.3751, 0.6433, 0.7927], ["Al", 0.2963, 0.2964, 0.7165], ["O", 0.9684, 0.671, 0.4958], ["O", 0.8212, 0.3934, 0.024], ["N", 0.7465, 0.2049, 0.3899], ["O", 0.1717, 0.8228, 0.7986], ["O", 0.5872, 0.7564, 0.8133], ["Sn", 0.8984, 0.2512, 0.0791], ["Sn", 0.6181, 0.1988, 0.2719], ["Sn", 0.4149, 0.1479, 0.5291], ["O", 0.3943, 0.8184, 0.167], ["Sn", 0.6911, 0.6121, 0.8331], ["N", 0.9619, 0.2636, 0.2374], ["O", 0.3947, 0.483, 0.5051], ["O", 0.9586, 0.8561, 0.8737], ["O", 0.722, 0.9547, 0.1231], ["Sn", 0.5871, 0.7694, 0.4188], ["O", 0.2964, 0.2789, 0.5537], ["Sn", 0.0831, 0.9501, 0.7237], ["Al", 0.3426, 0.9002, 0.5275], ["Sn", 0.1131, 0.3352, 0.2907], ["O", 0.5781, 0.7992, 0.0356], ["N", 0.6806, 0.1939, 0.8893], ["O", 0.3942, 0.7983, 0.4205], ["O", 0.9322, 0.0755, 0.7558], ["O", 0.805, 0.7614, 0.1663], ["Sn", 0.907, 0.8656, 0.4775], ["Al", 0.6151, 0.9529, 0.6273], ["N", 0.1859, 0.7023, 0.2599], ["Sn", 0.0606, 0.1867, 0.8285], ["O", 0.9804, 0.3355, 0.785], ["Al", 0.7662, 0.8798, 0.2601], ["O", 0.1838, 0.4922, 0.9107], ["O", 0.6291, 0.4243, 0.4888], ["O", 0.7658, 0.792, 0.4056], ["O", 0.2004, 0.4292, 0.658], ["Sn", 0.5128, 0.4437, 0.6322], ["O", 0.5954, 0.8006, 0.586], ["N", 0.2728, 0.2671, 0.2483], ["O", 0.5298, 0.232, 0.4377], ["Sn", 0.6787, 0.364, 0.9315], ["Al", 0.3382, 0.7724, 0.0306], ["O", 0.1411, 0.1187, 0.6756], ["O", 0.1011, 0.0304, 0.8944], ["Al", 0.3697, 0.3725, 0.1774], ["O", 0.9639, 0.8355, 0.647], ["O", 0.5534, 0.0203, 0.9941], ["N", 0.5379, 0.6364, 0.3184], ["O", 0.1848, 0.758, 0.008], ["O", 0.4041, 0.4008, 0.7659], ["Al", 0.7317, 0.808, 0.034], ["Al", 0.8297, 0.0938, 0.6395], ["Sn", 0.147, 0.6058, 0.1072], ["Al", 0.0384, 0.6589, 0.355], ["Al", 0.8866, 0.6472, 0.1026], ["Al", 0.5027, 0.7208, 0.6901], ["O", 0.7407, 0.8999, 0.9033], ["O", 0.0002, 0.9026, 0.1036], ["O", 0.5822, 0.5899, 0.6728], ["Sn", 0.3015, 0.0985, 0.2628], ["Al", 0.1895, 0.3542, 0.9897], ["O", 0.6647, 0.1067, 0.6107], ["O", 0.9772, 0.6003, 0.2232], ["Sn", 0.082, 0.4813, 0.7676], ["O", 0.2145, 0.2742, 0.8451], ["N", 0.3009, 0.0516, 0.4348], ["O", 0.6092, 0.8934, 0.2984], ["O", 0.5228, 0.3464, 0.2287], ["O", 0.3919, 0.851, 0.9107], ["Al", 0.7098, 0.0738, 0.0106], ["Sn", 0.5319, 0.9314, 0.1459], ["O", 0.006, 0.6401, 0.0045], ["O", 0.1486, 0.4662, 0.4028], ["O", 0.1497, 0.4325, 0.131], ["Sn", 0.1128, 0.8935, 0.228], ["O", 0.021, 0.816, 0.3541], ["O", 0.8186, 0.2575, 0.614], ["Sn", 0.3645, 0.6844, 0.2843], ["Sn", 0.1344, 0.0862, 0.4969], ["O", 0.244, 0.9821, 0.1542], ["O", 0.7797, 0.665, 0.9801], ["O", 0.3482, 0.3719, 0.0237], ["O", 0.8582, 0.978, 0.3302], ["O", 0.4, 0.1675, 0.7085], ["N", 0.5748, 0.5057, 0.9311]]}, "structure_after_r2scan": {"lattice_angstrom": [[11.378, 0.028, 0.108], [0.028, 11.59, -0.123], [0.108, -0.123, 11.424]], "sites_fractional": [["O", 0.9464, 0.5003, 0.6481], ["O", 0.3625, 0.4952, 0.2677], ["O", 0.875, 0.0959, 0.9985], ["O", 0.3424, 0.6188, 0.0567], ["Al", 0.0692, 0.7454, 0.8971], ["Al", 0.8328, 0.8528, 0.7716], ["Al", 0.3168, 0.7853, 0.7954], ["Sn", 0.9135, 0.1449, 0.3596], ["O", 0.7579, 0.4473, 0.7859], ["O", 0.4811, 0.9825, 0.5468], ["O", 0.5562, 0.9786, 0.7681], ["Sn", 0.5642, 0.1531, 0.7708], ["Sn", 0.3953, 0.5142, 0.9151], ["O", 0.0578, 0.2313, 0.4438], ["Al", 0.9455, 0.6574, 0.6474], ["Sn", 0.5165, 0.4689, 0.3628], ["Al", 0.5566, 0.8882, 0.8967], ["O", 0.7127, 0.1925, 0.1258], ["O", 0.7758, 0.9326, 0.6443], ["Al", 0.676, 0.2547, 0.528], ["O", 0.0507, 0.6499, 0.7689], ["Al", 0.9786, 0.9798, 0.9784], ["O", 0.5935, 0.2966, 0.6649], ["Al", 0.2481, 0.4182, 0.5152], ["O", 0.3786, 0.8076, 0.6571], ["O", 0.8138, 0.7007, 0.7317], ["Al", 0.8637, 0.3803, 0.6909], ["O", 0.1854, 0.9231, 0.5716], ["O", 0.0965, 0.0436, 0.3214], ["O", 0.0531, 0.2653, 0.9953], ["O", 0.9433, 0.0458, 0.5245], ["O", 0.4798, 0.0865, 0.2281], ["O", 0.3725, 0.6421, 0.7965], ["Al", 0.2966, 0.2969, 0.7187], ["O", 0.9654, 0.6721, 0.4943], ["O", 0.8174, 0.3955, 0.0273], ["N", 0.7476, 0.2043, 0.39], ["O", 0.1724, 0.8254, 0.8002], ["O", 0.5863, 0.757, 0.8105], ["Sn", 0.8921, 0.2539, 0.0827], ["Sn", 0.6168, 0.1964, 0.2762], ["Sn", 0.414, 0.1427, 0.5303], ["O", 0.396, 0.8151, 0.1701], ["Sn", 0.6899, 0.6137, 0.8312], ["N", 0.961, 0.2628, 0.2384], ["O", 0.3952, 0.4803, 0.5074], ["O", 0.9583, 0.8579, 0.8766], ["O", 0.7222, 0.9584, 0.1222], ["Sn", 0.5875, 0.7675, 0.4126], ["O", 0.2977, 0.2768, 0.5561], ["Sn", 0.0863, 0.9509, 0.7253], ["Al", 0.3438, 0.8953, 0.5286], ["Sn", 0.1119, 0.3349, 0.2905], ["O", 0.5798, 0.8031, 0.0338], ["N", 0.6782, 0.1963, 0.8923], ["O", 0.394, 0.7924, 0.4194], ["O", 0.9282, 0.0765, 0.7573], ["O", 0.8056, 0.767, 0.1622], ["Sn", 0.9001, 0.8687, 0.4837], ["Al", 0.6153, 0.9505, 0.6246], ["N", 0.1825, 0.7008, 0.2579], ["Sn", 0.0571, 0.1878, 0.8299], ["O", 0.9805, 0.3364, 0.7838], ["Al", 0.7674, 0.8849, 0.2583], ["O", 0.182, 0.4926, 0.9168], ["O", 0.6289, 0.4206, 0.487], ["O", 0.7668, 0.7934, 0.4], ["O", 0.2019, 0.4283, 0.6634], ["Sn", 0.514, 0.4416, 0.6332], ["O", 0.5972, 0.7983, 0.5817], ["N", 0.2697, 0.2628, 0.2396], ["O", 0.5308, 0.2273, 0.443], ["Sn", 0.6789, 0.3672, 0.9281], ["Al", 0.337, 0.7745, 0.0332], ["O", 0.1404, 0.1186, 0.6761], ["O", 0.1001, 0.0336, 0.894], ["Al", 0.3712, 0.3683, 0.1778], ["O", 0.9674, 0.837, 0.6508], ["O", 0.553, 0.0215, 0.9954], ["N", 0.5411, 0.6323, 0.3134], ["O", 0.1839, 0.758, 0.0078], ["O", 0.404, 0.4006, 0.768], ["Al", 0.7344, 0.8125, 0.0299], ["Al", 0.8315, 0.0963, 0.6389], ["Sn", 0.1449, 0.6041, 0.1033], ["Al", 0.0317, 0.6675, 0.3512], ["Al", 0.882, 0.6479, 0.0999], ["Al", 0.5057, 0.7199, 0.6861], ["O", 0.74, 0.9003, 0.8976], ["O", 0.9991, 0.9099, 0.1067], ["O", 0.5836, 0.5882, 0.6701], ["Sn", 0.2948, 0.0965, 0.2616], ["Al", 0.188, 0.354, 0.9924], ["O", 0.6672, 0.1048, 0.614], ["O", 0.9704, 0.6043, 0.2217], ["Sn", 0.0804, 0.4827, 0.7726], ["O", 0.2128, 0.2745, 0.8472], ["N", 0.3019, 0.0494, 0.4331], ["O", 0.608, 0.8937, 0.298], ["O", 0.5234, 0.3429, 0.2321], ["O", 0.392, 0.8513, 0.9133], ["Al", 0.7081, 0.0769, 0.0117], ["Sn", 0.5301, 0.9327, 0.147], ["O", 0.0045, 0.641, 0.0014], ["O", 0.1508, 0.458, 0.4074], ["O", 0.1451, 0.4333, 0.1337], ["Sn", 0.115, 0.8905, 0.2258], ["O", 0.021, 0.8226, 0.3587], ["O", 0.8214, 0.2566, 0.6124], ["Sn", 0.3644, 0.6789, 0.279], ["Sn", 0.1336, 0.084, 0.4975], ["O", 0.2493, 0.9759, 0.1495], ["O", 0.7784, 0.6668, 0.9772], ["O", 0.3484, 0.374, 0.0241], ["O", 0.8563, 0.9813, 0.3334], ["O", 0.3998, 0.1672, 0.7103], ["N", 0.5746, 0.5087, 0.9301]]}, "notes_on_the_results": {"known_limit": "Against 12 measured cases on GaN and SiC, ten of this method's conduction edges were within about 0.8 eV, as often high as low. MgO's was about 3 eV too low, and that of an oxide of Al and Ti 1.5 eV too high. So a change in the barrier for electrons between insulators was no better than predicting none. "}, "run_times": ["r²SCAN and HSE06 on the channel's crystal in our DFT code (8 atoms): 8 s on 16 vCPUs (Intel Xeon).", "melt, quench and vibrations of the glass with PET-MAD, 6 runs (117 atoms): 1,388 to 1,760 s each on 4 vCPUs (AMD EPYC, Intel Xeon).", "r²SCAN relaxation of the glass in our DFT code, 6 runs (117 atoms): 97 to 1,505 s each on 16 vCPUs (AMD EPYC, Intel Xeon).", "levels of the glass in our DFT code, once with HSE06 and twice with dielectric-dependent PBE0, 6 runs (117 atoms): 240 to 433 s each on 16 vCPUs (AMD EPYC).", "melt and quench of the insulator on the channel with PET-MAD, 10 runs (286 atoms): 706 to 1,508 s each on 16 vCPUs (AMD EPYC, Intel Xeon).", "r²SCAN relaxation of the stack in our DFT code, 10 runs (382 atoms): 201 to 907 s each on 16 vCPUs (AMD EPYC, Intel Xeon)."]}